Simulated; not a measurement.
{"formula": "SrPdIn4", "space_group": "Cmcm", "property": "orbital make-up of the electronic states", "method": {"name": "r²SCAN, with Löwdin's projections of the states", "program": "our DFT code", "known_error": "In our tests on 61 crystals, our DFT code and VASP agreed within 0.05 eV on a centre and 1 point on a share nine times in ten, but another choice of orbitals often changes a share by 10 to 60% of itself, and typically moves a centre by 0.1 eV, or by 0.3 for an early metal's d and 0.7 for a metal's p."}, "notes": ["Our DFT code projects the states on free atoms' orbitals, made orthogonal by Löwdin's method, and our own script averages over energy, so counts and shares are approximate.", "A shell's centre is the mean energy of the middle 80% of its filled states, over all its element's atoms, and its marks are the means around their 10% and 90% points. Its count includes its share of the bonds, so a formally empty shell has one too.", "Energies are from the Fermi level, and states are counted down to −12 eV, or −17 for In 5s and In 5p. A shell may have gaps between its marks, so its centre is a mean and needn't be a level. Weight in a distant band can pull a mark far out, and the centre too.", "Densities of states are of both spins, and are converged to about 5%, except beside narrow peaks and in dips. Those at the Fermi level are averaged over about 0.1 eV, so beside a steep edge they take in its tail.", "The rest of the states lies in shells that aren't named, such as most elements' outer s, or in no orbital, as between the atoms. Most metals' empty p shells aren't projected on, so their neighbours' counts and shares take in part of that weight.", "The empty d shell of Sr is projected on for the shares, and not for the counts.", "The d shell of Sr is wide enough to take in part of the neighbours' states, so its weight at the Fermi level can be too high.", "These states are calculated without spin–orbit coupling, which would split In 5p."], "structure": {"cell": {"a": 4.583, "b": 17.196, "c": 7.516}, "sites": [["Sr", "4c", 0, 0.3766, 0.25], ["Pd", "4c", 0, 0.7251, 0.25], ["In", "4a", 0, 0, 0], ["In", "4c", 0, 0.5697, 0.25], ["In", "8f", 0, 0.1851, 0.0511]], "relaxed_in": "r²SCAN", "starting_structure": "a calculated one from the Materials Project"}, "values": {"filled_shells": {"Pd 4d": {"electrons_per_atom": 9.3, "centre_eV": -3.32, "lower_mark_eV": -4.5, "upper_mark_eV": -2.1}, "In 5s": {"electrons_per_atom": 1.2, "centre_eV": -5.33, "lower_mark_eV": -8.2, "upper_mark_eV": -1.6}, "In 5p": {"electrons_per_atom": 2.1, "centre_eV": -2.76, "lower_mark_eV": -6.8, "upper_mark_eV": -0.5}}, "states_at_the_fermi_level_per_eV_per_atom": 0.35, "mean_states_per_eV_per_atom_in_ranges_from_the_fermi_level": {"−1.5 to 0 eV": 0.47, "−0.3 to 0 eV": 0.39, "0 to 0.3 eV": 0.32, "0 to 1.5 eV": 0.34}, "shares_at_the_fermi_level_percent": {"In 5p": 58, "Sr 4d": 16, "In 5s": 13, "Pd 4d": 8, "the rest": 4}, "states_at_the_fermi_level_per_eV_per_atom_of_its_element": {"Sr 4d": 0.34, "Pd 4d": 0.17, "In 5s": 0.069, "In 5p": 0.3}}, "ground_state": {"method": "r²SCAN", "program": "our DFT code", "energy_above_hull_meV_per_atom": 2, "magnetic_order": "none"}, "notes_on_the_results": {"notes": ["Within 1.5 eV of the Fermi level the density of states, per eV and atom and averaged over about 0.1 eV, is highest (0.56) at −0.85 eV. Within 1.5 eV of the Fermi level it is lowest (0.28) at +0.55 eV."]}, "run_times": {"this_property": ["Our DFT code, r²SCAN single point with density of states, 2 runs (12 atoms, 320 k-points, 2,025-point k-mesh for the density of states): 52 to 62 s each on 16 vCPUs (AMD EPYC).", "Of these, the runs added for the analysis of the shells (methods run: r²SCAN) used 14 vCPU-minutes.", "Of these, the runs added for the analysis of the Fermi level (methods run: r²SCAN) used 17 vCPU-minutes.", "A calculation may also rest on runs that weren't added for it."]}}